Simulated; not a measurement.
{"formula": "Sr8Pd5Au", "space_group": "I-4", "property": "relaxed structure and formation energy", "method": {"name": "r²SCAN", "program": "dft", "known_error": "On alloys and other crystals with few anions or none in our tests, it missed measured formation enthalpies by 0.05 eV per atom and volumes by 1.5% on average. Its competing phases and elements may have used any of our builds. Put on one zero, their energies agreed within 0.13 meV per atom in nine of ten, but about one magnetic run in fifty ended in another state."}, "notes": ["A learned potential took the relaxation's first steps, and DFT finished it. No distortion of lower symmetry was looked for, except any that an order of spins or orbitals brings, so the crystal may be unstable against one.", "The values with spin–orbit coupling rest on a further run, with no atom moved. All the others leave it out.", "The hull is built from a list of measured and predicted phases of these elements, in the same method. Most of those were relaxed by a learned potential and then loosely by DFT, which in a few left the potential's cell as it was.", "In our tests the cohesive energies of 22 transition metals missed by 0.4 eV per atom on average, and a compound carries its elements' errors in proportion.", "The states at the Fermi level are averaged over about 0.1 eV.", "A label such as Sr1 counts that element's sites, in the structure's order.", "The formation energy is relative to fcc Sr (ferromagnetic in r²SCAN, unlike the real metal; the moments lower that metal by about 8 meV per Sr atom), fcc Pd (ferromagnetic in r²SCAN, unlike the real metal; the moments lower that metal by about 10 meV per Pd atom) and fcc Au.", "Our list of phases has no other structure of this formula, so none was compared."], "values": {"formation_energy_eV_per_atom": -0.542, "energy_above_hull_meV_per_atom": 52, "cohesive_energy_eV_per_atom": 3.28, "band_gap_eV": 0.0, "states_at_fermi_level_per_eV_per_atom": 0.4, "unenhanced_sommerfeld_coefficient_mJ_per_K2_per_mol_of_atoms": 0.94, "density_g_per_cm3": 5.69, "volume_Å3_per_atom": 29.81, "magnetic_order": "none", "formation_energy_with_spin_orbit_eV_per_atom": -0.536, "band_gap_with_spin_orbit_eV": 0.0, "states_at_fermi_level_with_spin_orbit_per_eV_per_atom": 0.41, "dimensions_of_bonding": 3, "is_polar": false, "nearest_neighbours_Å": {"Sr–Pd": 3.05, "Sr–Au": 3.13}, "neighbours": {"Sr1": "5 Pd at 3.05 to 3.51 Å, 1 Au at 3.47 Å and 3 Sr (1 at 3.68 and 2 at 3.73 Å)", "Sr2": "5 Pd at 3.05 to 3.44 Å, 1 Au at 3.13 Å and 3 Sr (1 at 3.64, 1 at 3.68 and 1 at 3.73 Å)", "Pd1": "8 Sr (4 at 3.07 and 4 at 3.44 Å)", "Pd2": "8 Sr at 3.05 to 3.51 Å", "Au": "8 Sr (4 at 3.13 and 4 at 3.47 Å)"}, "lowest_mixture_of_other_formulas": [{"formula": "Sr3Pd2", "space_group": "R-3", "share_of_atoms": 0.714, "formation_energy_eV_per_atom": -0.538, "structure_is_by_analogy": true}, {"formula": "Sr2PdAu", "space_group": "P2_1/m", "share_of_atoms": 0.286, "formation_energy_eV_per_atom": -0.735, "structure_is_from": "Alexandria"}], "energy_above_that_mixture_meV_per_atom": 52}, "structure": {"cell": {"a": 9.436, "c": 9.374}, "sites": [["Sr", "8g", 0.0638, 0.3128, 0.9375], ["Sr", "8g", 0.067, 0.1806, 0.3121], ["Pd", "2a", 0, 0, 0], ["Pd", "8g", 0.1279, 0.2488, 0.6247], ["Au", "2c", 0, 0.5, 0.25]], "relaxed_in": "r²SCAN", "before_relaxation": {"source": "a calculated one from the Alexandria database", "space_group": "I-4", "cell": {"a": 9.502, "c": 9.443}, "sites": [["Sr", "8g", 0.0642, 0.3131, 0.9377], ["Sr", "8g", 0.0672, 0.1801, 0.3113], ["Pd", "2a", 0, 0, 0], ["Pd", "8g", 0.1272, 0.2489, 0.6246], ["Au", "2c", 0, 0.5, 0.25]]}}, "notes_on_the_results": {"notes": ["No lower state came from starting with parallel spins."]}, "run_times": {"relaxation_and_ground_state": ["The learned potential PET-MAD, first guess at the structure, which DFT may not use (14 atoms): 11 s on 4 vCPUs (Intel Xeon).", "r²SCAN single point, 2 runs (14 atoms): 17 s (96 k-points, light settings) and 18 s (3×3×3 k-mesh, spin-polarised) on 4 vCPUs (AMD EPYC).", "r²SCAN single point, 3 runs (14 atoms): from 9 s (96 k-points, spin-polarised, light settings) to 15 s (6×6×6 k-mesh) on 16 vCPUs (AMD EPYC), summing to 34 s.", "r²SCAN relaxation (14 atoms, 96 k-points, 4 steps): 21 s on 16 vCPUs (AMD EPYC).", "r²SCAN single point with band energies (14 atoms, 108 k-points, bands at 89 k-points): 30 s on 16 vCPUs (AMD EPYC).", "r²SCAN single point with density of states (14 atoms, 45 k-points, 360-point k-mesh for the density of states): 16 s on 16 vCPUs (AMD EPYC).", "r²SCAN+SOC single point with density of states (14 atoms, 45 k-points, 360-point k-mesh for the density of states): 54 s on 16 vCPUs (AMD EPYC).", "Together these used 44 vCPU-minutes."]}}